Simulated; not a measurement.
{"material": "amorphous Ta₀.₈Zn₀.₂O₂.₂ on GaN", "family": "amorphous insulators on GaN and silicon carbide", "design": {"channel": "GaN", "host": "Ta", "guest": "Zn", "share": 0.2, "nitrogen": 0}, "what": "one cell of amorphous Ta₀.₈Zn₀.₂O₂.₂", "formula": "Ta24Zn6O66", "method": "Quenched from the melt with the learned potential PET-MAD, which also gave the vibrations, and relaxed with its cell in r²SCAN (our DFT code). The gap with vibrations is from one snapshot, so its difference from the gap at rest is noisy. A gap is at Γ. It passes over one filled level for every 20 anions, and up to as many empty ones that are spread over fewer than ten atoms. The optical permittivity is from r²SCAN in VASP.", "check_against_measurements": {"summary": "Barriers for holes were compared with 18 photoemission values from three groups, mostly of simple oxides on GaN. A change of insulator within one group's values was 0.63 eV off, against 1.03 eV for predicting no change, but among the metal oxides alone it was hardly better than predicting no change. Barriers for electrons failed the same check (1.6 eV off, no better than no change), and oxynitrides, the interface's own dipole and the other properties are unchecked.", "properties": {"barrier for holes": {"bar": "missed, with an error in a change of 0.63 eV, where 0.5 was allowed and predicting no change gives 1.03", "least_change_taken_as_resolved": "0.65 eV"}}, "failed": {"barrier for electrons": "an error in a change of 1.63 eV, against a bar of 0.50 and 1.60 for predicting no change"}}, "known_limit": "Against 12 measured cases on GaN and SiC, ten of this method's conduction edges were within about 0.8 eV, as often high as low. MgO's was about 3 eV too low, and that of an oxide of Al and Ti 1.5 eV too high. So a change in the barrier for electrons between insulators was no better than predicting none.", "caveats": ["By our own rule, a cell is partly crystallised if its cations' strongest Bragg peak is over half a perfect crystal's. Glassy ones have 0.15 to 0.4 of it, and some lie between.", "The hybrid's gaps of these glasses can miss those of real films by about 2 eV either way. Silica's is 9.9 eV against a measured 8.9 (Afanas'ev and Stesmans, 2000), and MgO's barriers on GaN are 2.3 eV for holes and 0.1 for electrons, against a measured 1.2 and 2.8 (Supardan and colleagues, 2019)."], "quench_ps": 14.7, "partly_crystallised": false, "density_g_cm3": 7.119, "optical_permittivity_zz": 4.121, "gap_ev": {"r2scan": 4.044, "hse06": 5.143, "dielectric_dependent_pbe0": 5.843, "dielectric_dependent_pbe0_with_vibrations": 5.703}, "cations": {"Ta": {"anions_around": 5.708, "median_bond_angstrom": 1.959}, "Zn": {"anions_around": 4.167, "median_bond_angstrom": 1.961}}, "largest_force_left_ev_angstrom": 0.029, "structure_from_learned_potential": {"lattice_angstrom": [[11.075, 0.0, 0.0], [0.0, 11.075, 0.0], [0.0, 0.0, 11.075]], "sites_fractional": [["O", 0.0264, 0.1838, 0.3117], ["Ta", 0.5163, 0.95, 0.2529], ["O", 0.8312, 0.1835, 0.9672], ["O", 0.3818, 0.2914, 0.762], ["Ta", 0.5242, 0.1468, 0.012], ["Ta", 0.1412, 0.5802, 0.3456], ["O", 0.8361, 0.2775, 0.2027], ["O", 0.4514, 0.7967, 0.7675], ["O", 0.8542, 0.4615, 0.3508], ["O", 0.634, 0.4588, 0.8718], ["Ta", 0.3311, 0.6941, 0.1528], ["O", 0.7982, 0.561, 0.7129], ["Zn", 0.7973, 0.8541, 0.3113], ["O", 0.5766, 0.1051, 0.1926], ["O", 0.6368, 0.0175, 0.9356], ["Ta", 0.9903, 0.3205, 0.7173], ["Ta", 0.0835, 0.6436, 0.6713], ["O", 0.7891, 0.6788, 0.9419], ["Ta", 0.7868, 0.5205, 0.8817], ["O", 0.3943, 0.0195, 0.8339], ["O", 0.1684, 0.5498, 0.5107], ["Ta", 0.9226, 0.2941, 0.3789], ["O", 0.5771, 0.778, 0.9837], ["O", 0.2689, 0.1277, 0.6418], ["O", 0.4691, 0.5044, 0.7035], ["O", 0.0275, 0.4875, 0.6926], ["O", 0.3991, 0.6879, 0.5388], ["O", 0.8544, 0.2107, 0.7283], ["O", 0.4771, 0.1648, 0.4781], ["O", 0.3769, 0.4179, 0.4803], ["Ta", 0.0203, 0.8763, 0.5105], ["O", 0.3596, 0.9942, 0.3213], ["O", 0.0102, 0.9441, 0.6593], ["O", 0.1293, 0.2642, 0.7802], ["O", 0.7004, 0.0473, 0.6763], ["O", 0.66, 0.5357, 0.5044], ["O", 0.1406, 0.9813, 0.4426], ["O", 0.6827, 0.8792, 0.1794], ["O", 0.1432, 0.0568, 0.8745], ["Ta", 0.0438, 0.7889, 0.1576], ["Ta", 0.35, 0.538, 0.5895], ["Ta", 0.7691, 0.6597, 0.5728], ["O", 0.8862, 0.9696, 0.8539], ["O", 0.2408, 0.1796, 0.3654], ["O", 0.7773, 0.2176, 0.4212], ["Zn", 0.6675, 0.2443, 0.241], ["O", 0.8184, 0.467, 0.0503], ["Ta", 0.0584, 0.9118, 0.8372], ["Zn", 0.7393, 0.1941, 0.5866], ["O", 0.8638, 0.9203, 0.4541], ["O", 0.0611, 0.3153, 0.0865], ["O", 0.913, 0.3929, 0.8664], ["O", 0.6031, 0.9409, 0.3937], ["O", 0.8749, 0.7514, 0.1576], ["O", 0.3763, 0.9351, 0.5562], ["Ta", 0.8973, 0.3154, 0.0486], ["Ta", 0.1737, 0.2771, 0.2234], ["O", 0.1599, 0.7748, 0.5668], ["O", 0.1433, 0.642, 0.1498], ["O", 0.6587, 0.6112, 0.1863], ["Ta", 0.7067, 0.7366, 0.0855], ["O", 0.3679, 0.1986, 0.9706], ["O", 0.2154, 0.867, 0.7699], ["O", 0.6148, 0.3155, 0.619], ["O", 0.7642, 0.6943, 0.3921], ["O", 0.3128, 0.3541, 0.1959], ["Ta", 0.3274, 0.8089, 0.6523], ["O", 0.3249, 0.7795, 0.9941], ["O", 0.6863, 0.7857, 0.6259], ["O", 0.016, 0.9427, 0.2373], ["O", 0.2992, 0.619, 0.3143], ["O", 0.4146, 0.5666, 0.0972], ["O", 0.0558, 0.8486, 0.0003], ["Zn", 0.4682, 0.4141, 0.15], ["O", 0.5723, 0.2957, 0.0827], ["Ta", 0.3327, 0.092, 0.4875], ["O", 0.595, 0.3981, 0.311], ["Zn", 0.6877, 0.9391, 0.543], ["O", 0.0862, 0.4163, 0.3099], ["O", 0.0457, 0.7227, 0.3467], ["O", 0.2167, 0.8549, 0.1994], ["O", 0.9803, 0.3053, 0.5409], ["Ta", 0.176, 0.0072, 0.2688], ["Ta", 0.7627, 0.0813, 0.8367], ["Zn", 0.5223, 0.3317, 0.4617], ["Ta", 0.4446, 0.8721, 0.9259], ["O", 0.4497, 0.9838, 0.0669], ["Ta", 0.5379, 0.3523, 0.7622], ["O", 0.9416, 0.7062, 0.5657], ["O", 0.1922, 0.12, 0.1446], ["O", 0.2493, 0.6226, 0.7186], ["O", 0.4583, 0.7881, 0.2173], ["Ta", 0.706, 0.5339, 0.3389], ["O", 0.0233, 0.7338, 0.7963], ["Ta", 0.2821, 0.1498, 0.8167], ["O", 0.6008, 0.2182, 0.8579]]}, "structure_after_r2scan": {"lattice_angstrom": [[10.734, -0.118, -0.262], [-0.118, 11.447, 0.094], [-0.262, 0.094, 11.002]], "sites_fractional": [["O", 0.0199, 0.198, 0.3263], ["Ta", 0.5194, 0.9454, 0.2464], ["O", 0.8453, 0.1867, 0.9634], ["O", 0.3745, 0.2991, 0.7628], ["Ta", 0.5185, 0.1337, 0.0033], ["Ta", 0.1329, 0.5817, 0.3445], ["O", 0.8319, 0.2897, 0.1979], ["O", 0.4756, 0.8098, 0.77], ["O", 0.8552, 0.4723, 0.3475], ["O", 0.6341, 0.454, 0.8823], ["Ta", 0.3254, 0.6895, 0.1554], ["O", 0.7995, 0.5604, 0.713], ["Zn", 0.7927, 0.8495, 0.3102], ["O", 0.5779, 0.0984, 0.1844], ["O", 0.6517, 0.0232, 0.9449], ["Ta", 0.9821, 0.3253, 0.7201], ["Ta", 0.094, 0.6388, 0.6774], ["O", 0.77, 0.6826, 0.9366], ["Ta", 0.7865, 0.5277, 0.885], ["O", 0.4111, 0.037, 0.8439], ["O", 0.1654, 0.5559, 0.5155], ["Ta", 0.9136, 0.3063, 0.3791], ["O", 0.5466, 0.7799, 0.9872], ["O", 0.2819, 0.1228, 0.6401], ["O", 0.4754, 0.5031, 0.7028], ["O", 0.0446, 0.4872, 0.7138], ["O", 0.4191, 0.691, 0.5406], ["O", 0.8455, 0.2155, 0.7231], ["O", 0.4938, 0.1687, 0.4806], ["O", 0.3738, 0.4228, 0.4798], ["Ta", 0.0291, 0.8632, 0.5], ["O", 0.3665, 0.996, 0.3198], ["O", 0.023, 0.9249, 0.6556], ["O", 0.1214, 0.2524, 0.7791], ["O", 0.6949, 0.0459, 0.6741], ["O", 0.6527, 0.5365, 0.4963], ["O", 0.15, 0.9735, 0.442], ["O", 0.679, 0.8773, 0.1731], ["O", 0.1513, 0.0441, 0.8684], ["Ta", 0.0356, 0.7936, 0.1572], ["Ta", 0.3568, 0.5441, 0.583], ["Ta", 0.7672, 0.6569, 0.5698], ["O", 0.8943, 0.9749, 0.8451], ["O", 0.2449, 0.1713, 0.3722], ["O", 0.7651, 0.2282, 0.4187], ["Zn", 0.659, 0.2442, 0.2362], ["O", 0.8405, 0.4795, 0.0493], ["Ta", 0.0586, 0.9069, 0.8318], ["Zn", 0.7103, 0.1888, 0.5787], ["O", 0.8663, 0.9121, 0.4558], ["O", 0.0676, 0.3181, 0.0882], ["O", 0.9048, 0.3932, 0.8648], ["O", 0.6117, 0.9398, 0.3908], ["O", 0.8657, 0.7503, 0.1564], ["O", 0.392, 0.9337, 0.556], ["Ta", 0.9004, 0.3218, 0.0454], ["Ta", 0.1727, 0.2745, 0.236], ["O", 0.1733, 0.7747, 0.575], ["O", 0.1294, 0.6447, 0.1593], ["O", 0.6493, 0.6097, 0.1748], ["Ta", 0.6878, 0.7388, 0.0763], ["O", 0.3544, 0.197, 0.9716], ["O", 0.2524, 0.8642, 0.7885], ["O", 0.6132, 0.3241, 0.621], ["O", 0.7609, 0.6924, 0.3883], ["O", 0.3195, 0.3426, 0.208], ["Ta", 0.347, 0.8047, 0.6488], ["O", 0.3023, 0.7699, 0.0009], ["O", 0.6903, 0.7801, 0.6222], ["O", 0.0098, 0.9402, 0.2386], ["O", 0.2964, 0.617, 0.324], ["O", 0.4007, 0.5608, 0.1057], ["O", 0.0456, 0.8477, 0.9987], ["Zn", 0.4644, 0.4081, 0.1353], ["O", 0.5623, 0.2853, 0.0744], ["Ta", 0.3481, 0.0871, 0.49], ["O", 0.5915, 0.3989, 0.3024], ["Zn", 0.6966, 0.9336, 0.5483], ["O", 0.0894, 0.4178, 0.3115], ["O", 0.0468, 0.7291, 0.3561], ["O", 0.2154, 0.8545, 0.2021], ["O", 0.971, 0.3281, 0.5446], ["Ta", 0.1798, 0.0022, 0.2682], ["Ta", 0.7658, 0.0854, 0.8368], ["Zn", 0.5183, 0.339, 0.4552], ["Ta", 0.4066, 0.8736, 0.9141], ["O", 0.442, 0.9739, 0.0612], ["Ta", 0.5387, 0.3519, 0.7645], ["O", 0.9475, 0.6986, 0.5687], ["O", 0.1781, 0.1223, 0.1527], ["O", 0.2699, 0.6274, 0.7186], ["O", 0.4551, 0.7848, 0.2241], ["Ta", 0.6998, 0.5369, 0.3304], ["O", 0.0438, 0.7325, 0.8001], ["Ta", 0.2784, 0.1559, 0.814], ["O", 0.6007, 0.2132, 0.8524]]}, "run_times": ["r²SCAN and HSE06 on the channel's crystal in our DFT code (4 atoms): 11 s on 16 vCPUs (Intel Xeon).", "melt, quench and vibrations of the glass with PET-MAD, 6 runs (96 atoms): 1,755 to 1,874 s each on 4 vCPUs (AMD EPYC).", "r²SCAN relaxation of the glass in our DFT code, 6 runs (96 atoms): 202 to 1,377 s each on 16 vCPUs (Intel Xeon).", "levels of the glass in our DFT code, once with HSE06 and twice with dielectric-dependent PBE0, 6 runs (96 atoms): 264 to 570 s each on 16 vCPUs (Intel Xeon).", "melt and quench of the insulator on the channel with PET-MAD, 10 runs (289 atoms): 1,245 to 1,993 s each on 16 vCPUs (AMD EPYC).", "r²SCAN relaxation of the stack in our DFT code, 10 runs (379 atoms): 379 to 1,254 s each on 16 vCPUs (Intel Xeon)."]}